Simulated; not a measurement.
{"formula": "Ti5V5Si6", "space_group": "Amm2", "property": "orbital make-up of the electronic states", "method": {"name": "r²SCAN, with Löwdin's projections of the states", "program": "our DFT code", "known_error": "In our tests on 61 crystals, our DFT code and VASP agreed within 0.05 eV on a centre and 1 point on a share nine times in ten, but another choice of orbitals often changes a share by 10 to 60% of itself, and typically moves a centre by 0.1 eV, or by 0.3 for an early metal's d and 0.7 for a metal's p."}, "notes": ["Our DFT code projects the states on free atoms' orbitals, made orthogonal by Löwdin's method, and our own script averages over energy, so counts and shares are approximate.", "A shell's centre is the mean energy of the middle 80% of its filled states, over all its element's atoms, and its marks are the means around their 10% and 90% points. Its count includes its share of the bonds, so a formally empty shell has one too.", "Energies are from the Fermi level, and states are counted down to −17 eV. A shell may have gaps between its marks, so its centre is a mean and needn't be a level. Weight in a distant band can pull a mark far out, and the centre too.", "Densities of states are of both spins, and are converged to about 5%, except beside narrow peaks and in dips. Those at the Fermi level are averaged over about 0.1 eV, so beside a steep edge they take in its tail.", "The rest of the states lies in shells that aren't named, such as most elements' outer s, or in no orbital, as between the atoms. Most metals' empty p shells aren't projected on, so their neighbours' counts and shares take in part of that weight.", "The remaining notes are on the crystal's structure and ground state.", "r²SCAN can give a metal moments that are too large, or that the real one lacks, and can choose the wrong order."], "caution": "The crystal's structure or ground state is in some doubt; see the notes after the results.", "values": {"filled_shells": {"Ti 3d": {"electrons_per_atom": 3.0, "centre_eV": -1.79, "lower_mark_eV": -4.9, "upper_mark_eV": -0.4}, "V 3d": {"electrons_per_atom": 4.1, "centre_eV": -1.9, "lower_mark_eV": -4.7, "upper_mark_eV": -0.4}, "Si 3p": {"electrons_per_atom": 3.1, "centre_eV": -3.48, "lower_mark_eV": -6.3, "upper_mark_eV": -1.6}}, "states_at_the_fermi_level_per_eV_per_atom": 0.59, "mean_states_per_eV_per_atom_in_ranges_from_the_fermi_level": {"−1.5 to 0 eV": 0.76, "−0.3 to 0 eV": 0.63, "0 to 0.3 eV": 0.64, "0 to 1.5 eV": 0.88}, "shares_at_the_fermi_level_percent": {"V 3d": 48, "Ti 3d": 41, "Si 3p": 3, "the rest": 7}, "states_at_the_fermi_level_per_eV_per_atom_of_its_element": {"Ti 3d": 0.78, "V 3d": 0.91, "Si 3p": 0.053}}, "structure": {"cell": {"a": 4.896, "b": 12.458, "c": 7.369}, "sites": [["Ti", "2a", 0, 0, 0], ["Ti", "4d", 0, 0.1192, 0.3739], ["Ti", "4e", 0.5, 0.1205, 0.135], ["V", "2b", 0.5, 0, 0.5157], ["V", "8f", 0.2499, 0.1677, 0.7561], ["Si", "2a", 0, 0, 0.6526], ["Si", "2b", 0.5, 0, 0.8555], ["Si", "4d", 0, 0.2004, 0.0545], ["Si", "4e", 0.5, 0.1977, 0.4564]], "relaxed_in": "r²SCAN", "starting_structure": "a calculated one from the Alexandria database"}, "ground_state": {"method": "r²SCAN", "program": "our DFT code", "energy_above_hull_meV_per_atom": 12, "magnetic_order": "antiferromagnetic", "kind_of_order_is_decided_in_this_method": false}, "notes_on_the_results": {"notes": ["Within 1.5 eV of the Fermi level the density of states, per eV and atom and averaged over about 0.1 eV, is highest (1.36) at the lower end of that range. Within 1.5 eV of the Fermi level it is lowest (0.47) at −0.75 eV.", "The remaining notes are on the crystal's structure and ground state.", "The magnetic order is undecided, since the lowest states are too close to rank with confidence."]}, "run_times": {"this_property": ["Our DFT code, r²SCAN single point with density of states (32 atoms, 105 k-points, 756-point k-mesh for the density of states, spin-polarised): 6.4 min on 16 vCPUs (AMD EPYC)."]}}